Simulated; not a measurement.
{"formula": "SrAu2S2", "space_group": "I4_1/amd", "property": "point defect", "of": {"defect": "Au on Sr's site"}, "method": {"name": "HSE06 supercell at one k-point, with the atoms held where r²SCAN+rVV10 left them after a search in PBEsol, and corrected for its size", "program": "VASP 6.6.1, with our DFT code for the band gap and the permittivities, and pydefect 0.10.1 for the correction"}, "notes": ["Charges from +1 to −3 were calculated, in a supercell of 50 atoms whose images lie 11.6 Å apart. There, at one mean-value k-point, away from Γ, VASP relaxed 21 defect structures with PBEsol, and then, with r²SCAN+rVV10, the best at each charge that the defect held. A relaxation stops, often at its first step in the second functional, once it is predicted to gain under 4 meV more in the first or 8 meV in the second, and that gain is counted. One that runs out of steps may have up to 50 meV left. The size correction (after Kumagai and Oba) uses a static permittivity of 10.6 to 13.2 by axis.", "The remaining notes are on the crystal's structure and ground state.", "The gap in r²SCAN+rVV10 is typically 20 to 30% too narrow, by our tests.", "With spin–orbit coupling a gap in r²SCAN+rVV10 is usually too narrow, so it needn't be nearer the real one than the gap without."], "caution": "Some of these results are doubtful; see the notes after them.", "structure": {"origin_choice": 2, "cell": {"a": 6.139, "c": 12.59}, "sites": [["Sr", "4a", 0, 0.75, 0.125], ["Au", "8d", 0, 0, 0.5], ["S", "8e", 0, 0.25, 0.1123]], "relaxed_in": "r²SCAN+rVV10", "starting_structure": "a calculated one, made by putting other elements into a structure from the Materials Project or the Crystallography Open Database and relaxing it with the learned potential PET-OMat"}, "values": {"host_band_gap_eV": 2.43, "stable_charges": [1, -1], "transition_levels": [{"charges": "+1/-1", "above_valence_band_eV": 0.65, "below_conduction_band_eV": 1.77}]}, "ground_state": {"method": "r²SCAN+rVV10", "program": "our DFT code", "energy_above_hull_meV_per_atom": 6, "magnetic_order": "none"}, "notes_on_the_results": {"notes": ["VASP then ran HSE06 on five of the defect's structures and on the perfect cell, with the atoms held. Those are the states that were stable in r²SCAN or might become so, with any other spin that lay lowest in PBEsol but that neither of the two could hold, and the hybrid hasn't tested any other charge. The valence-band top is the perfect cell's highest level, moved by r²SCAN's step from its k-point to the true top, and the gap of 2.4 eV is HSE06's by our DFT code. These values leave out spin–orbit coupling, which narrows the ground state's gap by 0.19 eV.", "As the Fermi level rises through the gap, the defect's charge goes from +1 to −1. (+1/−1) lies 0.65 eV above the valence-band top and 1.77 eV below the conduction-band bottom. It takes more than one electron at once (negative U), and there the charge 0 lies 0.19 eV higher.", "Counting from the valence-band top, the study from r²SCAN+rVV10's energies, in the same gap, has (+1/−1) at 0.59 eV; (−1/−2) at 2.38 eV.", "At a charge of −1, it has 2 S at 2.32 Å, where Sr had 6 S at 2.99 to 3.07 Å (of which 4 S are now 4.07 to 5.33 Å away), and lies 2.5 Å off the site, and 2 Au atoms have moved 1.2 Å off their sites. At a charge of +1, it has 4 S at 2.42 Å, where Sr had 6 S at 2.99 to 3.07 Å (of which 2 S are now 3.41 Å away).", "At a charge of −3 at least one starting structure didn't settle, or rearranged the whole cell, and is left out. Where Au has a partly filled d or f shell, its levels are less sure, since its structures and spins come from semilocal functionals, and a hybrid too can misplace such a shell.", "At a charge of −1 it has moved so far that it is really an interstitial beside a vacancy. Only the nearest neighbours are listed, so longer bonds may be left out.", "HSE06 often makes so wide a gap too narrow, by a few tenths of an eV or, in the widest, by over 2 eV, so levels may lie further from one edge or both than is given, and one just inside the true gap may be missed."], "on_the_method": {"known_error": "This sort of defect wasn't checked systematically, but donors' levels deeper than 0.1 eV were 0.3 eV from measured ones on average, and anion vacancies' 0.5 eV."}}, "run_times": {"this_property": ["Our DFT code, r²SCAN single point, 2 runs (10 atoms): 11 s (36 k-points) and 11 s (144 k-points) on 4 vCPUs (AMD EPYC).", "Our DFT code, r²SCAN single point with band energies, 2 runs (10 atoms, 36 k-points): 9 s (bands at 19 k-points) and 16 s (bands at 49 k-points) on 4 vCPUs (AMD EPYC).", "Our DFT code, HSE06 single point with band energies (10 atoms, 75 k-points, bands at 2 k-points): 58 s on 16 vCPUs (AMD EPYC).", "Our DFT code, r²SCAN single point with band energies (10 atoms, 75 k-points, bands at 4 k-points): 7 s on 4 vCPUs (AMD EPYC).", "Our DFT code, r²SCAN DFPT Γ-point phonons, permittivity and Born charges with their ground state (10 atoms, 75 k-points, further k-points of its own for the field's response): 44 s on 16 vCPUs (AMD EPYC).", "pydefect, finite-size charge corrections, 25 runs: 2 to 4 s each on 4 vCPUs, summing to 58 s.", "Its runs, timed or not, include those on the perfect crystal, and the semilocal search for the defect's structures."]}}